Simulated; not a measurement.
{"formula": "Sr6RhBi2", "space_group": "P-62m", "property": "orbital make-up of the electronic states", "method": {"name": "r²SCAN+rVV10, with Löwdin's projections of the states", "program": "our DFT code", "known_error": "In our tests on 61 crystals, our DFT code and VASP agreed within 0.05 eV on a centre and 1 point on a share nine times in ten, but another choice of orbitals often changes a share by 10 to 60% of itself, and typically moves a centre by 0.1 eV, or by 0.3 for an early metal's d and 0.7 for a metal's p."}, "notes": ["Our DFT code projects the states on free atoms' orbitals, made orthogonal by Löwdin's method, and our own script averages over energy, so counts and shares are approximate.", "The values leave out spin–orbit coupling.", "The remaining notes are on the crystal's structure and ground state.", "r²SCAN+rVV10 can give a metal moments that are too large, or that the real one lacks, and can choose the wrong order."], "caution": "Some of these results are doubtful; see the notes after them.", "structure": {"cell": {"a": 8.814, "c": 4.786}, "sites": [["Sr", "3f", 0.4047, 0, 0], ["Sr", "3g", 0.7595, 0, 0.5], ["Rh", "1a", 0, 0, 0], ["Bi", "2d", "1/3", "2/3", 0.5]], "relaxed_in": "r²SCAN+rVV10", "starting_structure": "a calculated one from the Alexandria database"}, "values": {"filled_shells": null, "shares_at_the_fermi_level_percent": null}, "ground_state": {"method": "r²SCAN+rVV10", "program": "our DFT code", "energy_above_hull_meV_per_atom": 56, "magnetic_order": "antiferromagnetic"}, "notes_on_the_results": {"notes": ["A run for this analysis departs from the ground state's: a moment differs by 0.35 μB. So one of the two isn't converged, or they are in different states. For that reason its figures, which follow, don't count as the crystal's values. Filled states per atom, of the shells that this analysis covers, with their centre, and in brackets their mean energies around the 10% and the 90% mark: Rh 4d, 9.0 electrons at −1.52 eV (−1.77 to −1.42); Bi 6s, 1.9 electrons at −10.79 eV (−10.92 to −9.60); Bi 6p, 4.9 electrons at −2.28 eV (−3.21 to −1.25). Energies are from the Fermi level, and states are counted down to −12 eV, or −17 for Bi 6s and Bi 6p. A shell may have gaps between its marks, and a little weight in a distant band can pull either one far out.", "A run for this analysis departs from the ground state's: a moment differs by 0.35 μB. So one of the two isn't converged, or they are in different states. For that reason its figures, which follow, don't count as the crystal's values. States at the Fermi level, per eV and per atom of each element: Sr 4d 0.422, Rh 4d 0.127, Bi 6s 0.010 and Bi 6p 0.163. So the states there are 59% Sr 4d, 3% Rh 4d, 8% Bi 6p and 31% in other orbitals. The d shell of Sr is wide enough to take in part of its neighbours' states, so its share can be too high. All the states, of both spins, per eV and atom: 0.480 at the Fermi level. Below it they average 0.719 over 0.3 eV and 0.583 over 1.5 eV, and above it 0.695 and 0.850. Averaged over about 0.1 eV, the curve that gives those means has 0.795 at its own Fermi level, so the figures at the Fermi level depend much on how the states are smeared and sampled. Within 1.5 eV of the Fermi level, and averaged over about 0.1 eV, that density is highest (4.34) at the lower end of that range. It is lowest (0.004) at −0.90 eV.", "The remaining notes are on the crystal's structure and ground state.", "The ground state leaves out spin–orbit coupling, which is strong on Rh, and can change or remove the moments, and with them the order and any gap."]}, "run_times": {"this_property": ["Our DFT code, r²SCAN+rVV10 single point with density of states, 8 runs (18 atoms, 567-point k-mesh for the density of states, spin-polarised): from 2.1 min (100 k-points) to 4.8 min (294 k-points) on 16 vCPUs, summing to 24 min.", "Of these, the runs added for the analysis of the shells (methods run: r²SCAN+rVV10) used 2.8 vCPU-hours.", "Of these, the runs added for the analysis of the Fermi level (methods run: r²SCAN+rVV10) used 3.5 vCPU-hours.", "A calculation may also rest on runs that weren't added for it."]}}